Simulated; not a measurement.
{"formula": "V4W3Mo4", "space_group": "C2/m", "property": "plasma frequency and Fermi velocity", "method": {"name": "r²SCAN", "program": "The DFT code and BoltzTraP2 26.3.1", "known_error": "In our tests on 28 metals, its plasma frequencies missed the measured ones by 13% in the median and were mostly too high, most of all in the magnets Fe and FeSn, at 1.7 and 2.6 times the measured."}, "notes": ["BoltzTraP2 interpolated the bands from 2713 irreducible k-points. The sums over the Fermi surface are at 300 K, without spin–orbit coupling. The plasma frequency is Drude's, unscreened. All electrons are taken to have one mean free path λ, which isn't calculated. Correlations that make electrons heavier are left out."], "values": {"plasma_frequency_eV": 5.74, "rms_fermi_velocity_1e5_m_per_s": 6.18, "resistivity_times_mean_free_path_1e-16_ohm_m2": 10.0, "lowest_plasma_frequency_eV": 4.87, "highest_plasma_frequency_eV": 6.88, "resistivity_times_mean_free_path_along_best_axis_1e-16_ohm_m2": 7.3, "resistivity_times_mean_free_path_along_worst_axis_1e-16_ohm_m2": 13.1}, "structure": {"cell": {"a": 27.784, "b": 4.354, "c": 2.701, "beta": 93.78}, "sites": [["V", "4i", 0.1819, 0, 0.4601], ["V", "4i", 0.4556, 0, 0.6334], ["W", "2a", 0, 0, 0], ["W", "4i", 0.3637, 0, 0.914], ["Mo", "4i", 0.0909, 0, 0.7262], ["Mo", "4i", 0.2729, 0, 0.1802]], "relaxed_in": "r²SCAN", "starting_structure": "a calculated one from the Alexandria database"}, "ground_state": {"method": "r²SCAN", "program": "dft", "energy_above_hull_meV_per_atom": 15, "magnetic_order": "none"}, "notes_on_the_results": {"notes": ["The plasma frequency is 6.88 eV normal to the ab plane, 5.28 along b and 4.87 along a, with a root mean square of 5.74. On their own k-mesh, these sums have 0.49 states per eV and atom at the Fermi level.", "The resistivity times λ is 7.30 × 10⁻¹⁶ Ω m² along c, 11.5 along b and 13.1 normal to the bc plane, with a harmonic mean of 10.0."]}, "run_times": {"this_property": ["r²SCAN single point with band energies, 9 runs (11 atoms, 264 k-points): from 11 s (bands at 137 k-points) to 30 s (bands at 953 k-points) on 16 vCPUs (AMD EPYC), summing to 3.2 min.", "BoltzTraP2, band interpolation and Boltzmann transport, 4 runs (11 atoms): from 8 s (8 bands, 137 irreducible k-points) to 44 s (9 bands, 2,713 irreducible k-points) on 4 vCPUs (AMD EPYC), summing to 73 s.", "Together these used 57 vCPU-minutes."]}}